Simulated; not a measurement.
{"formula": "LiRh2Ge", "space_group": "Fm-3m", "property": "optical response and colour of a metal", "method": {"name": "r²SCAN", "program": "dft", "known_error": "In our tests on 21 metals, its reflectance near 633 nm missed the measured one by 4 percentage points in the median, but by 19 to 28 in copper, TiN and AuAl₂, and in an earlier test by 38 in VN."}, "notes": ["The spectrum is that of independent particles, without local fields or spin–orbit coupling. The free electrons' damping isn't calculated, but taken as 0.1 eV. The transitions between bands are smeared by 0.1 eV, and their lifetimes, which would smooth peaks and dips, are left out.", "A reflectance is a flat surface's at normal incidence, and the colour is that of its mirror reflection in daylight. They and ε are means over polarisations. The film is free-standing and has that mean ε, and the sunlight is AM1.5G. The sphere is far smaller than the wavelength, and a value for a range is a mean over photon energy. The dip is the lowest clear local minimum from 390 to 750 nm, and its place is only rough.", "The lowest plasmon is taken as the first energy at which ε₁ rises through zero with an ε₂ under 2, or under 5 if that zero is sharp. The strongest peak of energy loss can lie far higher. Over 8 eV ε₁ often grazes zero, so the plasmon can be many eV wide, and another zero could have counted. Its energy hasn't been tested against measurement."], "values": {"unscreened_plasma_energy_of_free_electrons_eV": 6.31, "lowest_plasmon_eV": 21.08, "interband_onset_eV": null, "reflectance_percent": {"450 nm": 53, "550 nm": 48, "633 nm": 50, "650 nm": 50}, "permittivity_at_633_nm": {"ε1": 0.39, "ε2": 16}, "dip_in_reflectance": {"wavelength_nm": 410, "reflectance_percent": 40}, "interband_ε2": {"0.5 eV": 16, "0.75 eV": 12, "1 eV": 13, "1.25 eV": 13, "1.5 eV": 14, "2 eV": 15, "3 eV": 9.9, "5 eV": 6.9}, "colour_CIELAB": {"L*": 75, "a*": 2, "b*": -2, "C*": 3}, "sunlight_absorbed_by_an_opaque_piece_percent": 42, "daylight_through_a_10_nm_film_percent": 29, "absorption_of_a_small_sphere_in_water_um2_per_um3": {"400 to 700 nm": 18, "700 to 1350 nm": 8.0}, "mean_interband_ε2_from_800_to_2500_nm": 13}, "structure": {"cell": {"a": 5.86}, "sites": [["Li", "4a", 0, 0, 0], ["Rh", "8c", 0.25, 0.25, 0.25], ["Ge", "4b", 0.5, 0.5, 0.5]], "relaxed_in": "r²SCAN", "starting_structure": "a calculated one from the Materials Project"}, "ground_state": {"method": "r²SCAN", "program": "dft", "energy_above_hull_meV_per_atom": 0, "magnetic_order": "none"}, "notes_on_the_results": {"notes": ["The mean ε₁ first rises through zero at 1.61 eV, but with an ε₂ of 16 that is too damped to count as a plasmon. The lowest zero that is sharp, or has little loss, is the plasmon at 21.08 eV.", "Up to 8 eV, the mean ε₂ of the transitions between bands has local peaks of 16 at 1.8 eV and 12 at 3.8 eV. It is already over 1 at 0.3 eV, the lowest energy that is looked at, so no onset is given. A clear window, in which it stays under 1 just above the plasmon, is looked for only where the plasmon lies under 5 eV.", "Between 0.5 and 5 eV, a small sphere of it in water absorbs with its most prominent peak at 2.90 eV, where its cross-section for each volume is 29 μm² per μm³ and ε is −1.0 + 10i. By 5 eV that cross-section has risen further, to 77. The sphere's plasmon needs ε₁ near −3.5 and a small ε₂."]}, "run_times": {"this_property": ["r²SCAN single point with independent-particle optics (4 atoms, 11×11×11 k-mesh, 27 empty bands): 59 s on 4 vCPUs (AMD EPYC)."]}}